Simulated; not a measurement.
{"formula": "La2Ge", "space_group": "Pnma", "property": "magnetic ground state among collinear orders", "method": {"name": "r²SCAN", "program": "dft", "known_error": "On metals with no moment on V to Ni or in an f shell in our tests, it told rightly whether a magnet has a net moment or is an antiferromagnet in 4 of 7, gave moments to 7 of 18 that have no magnetic order, and made weak magnets' moments several times too large. Its competing phases and elements may have used any of our builds. Put on one zero, their energies agreed within 0.13 meV per atom in nine of ten, but about one magnetic run in fifty ended in another state."}, "notes": ["The moments are spins alone, and a site's is that within a sphere whose radius is about 0.4 of its atom's shortest bond.", "A label such as La1 counts that element's sites, in the structure's order.", "The polarisation is averaged over about 0.1 eV.", "r²SCAN can give a metal moments that are too large, or that the real one lacks, and can choose the wrong order."], "caution": "Some of these results are doubtful; see the notes after them.", "values": {"magnetic_order": "ferromagnetic", "kind_of_order_is_decided_in_this_method": false, "net_moment_μB_per_formula_unit": 0.64, "magnetisation_T": 0.079, "site_moments_μB": {"La1": 0.08, "La2": 0.17, "Ge": -0.03}, "spin_polarisation_at_fermi_level_percent": 22, "list_of_orders": [{"order": "parallel spins", "energy_meV_per_magnetic_atom": 0}, {"order": "spins opposed in none of the La2–La2 pairs at 3.79 Å, all at 5.72 Å and half at 5.92 Å", "energy_meV_per_magnetic_atom": 9.1}, {"order": "parallel spins on La2 with the smaller La2 opposed (0.2 μB on only half of the La)", "energy_meV_per_magnetic_atom": 10.2}, {"order": "spins opposed in none of the La2–La2 pairs at 3.79 Å, none at 5.72 Å and all at 5.92 Å", "energy_meV_per_magnetic_atom": 14.0}]}, "structure": {"cell": {"a": 8.279, "b": 4.219, "c": 10.836}, "sites": [["La", "4c", 0.0513, 0.25, 0.1871], ["La", "4c", 0.3172, 0.25, 0.9601], ["Ge", "4c", 0.1555, 0.25, 0.6767]], "relaxed_in": "r²SCAN", "starting_structure": "a calculated one from the Alexandria database"}, "ground_state": {"method": "r²SCAN", "program": "dft", "energy_above_hull_meV_per_atom": 34}, "notes_on_the_results": {"notes": ["By their coarse meshes of k-points, the list's energies can be several meV off.", "The magnetic order is undecided, since a rougher run with opposed spins, which are slight within the atomic spheres, ended near or below parallel spins and wasn't followed up. The values are for the lowest of the other states.", "No state is clearly lower than this one, of those found from 12 collinear starts. The list's distances and energies, per magnetic atom, are from rougher runs with fewer k-points, on the structure relaxed from parallel spins. With the two compared states relaxed and with the full k-points, the best other state lies 7.9 meV per magnetic atom higher. Most of the moment lies outside the spheres of the atoms that count as magnetic, so these energies aren't couplings between those atoms' spins. The list leaves out the state without moments, which lies at +30. One rougher run, whose opposed spins are slight within the atomic spheres, ended 1.5 meV per magnetic atom above parallel spins, and isn't counted among the other states. So parallel spins may lead by less or not at all. The atoms that count as magnetic here are half of the La."]}}